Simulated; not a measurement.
{"formula": "K3GdGe3O8(OH)2", "space_group": "Pnma", "property": "refractive index and optical absorption", "method": {"name": "r²SCAN by independent particles, moved to HSE06's gap, without excitons, local fields, phonons or spin–orbit coupling", "program": "dft", "known_error": "We have no test on magnets, and in our tests on 54 other crystals with direct gaps over 1.2 eV, it missed the refractive index measured below the gap by 3% on average."}, "notes": ["In a magnet one shift for all transitions is crude, and those within an ion's own shell, which colour many such crystals, are missing. r²SCAN misplaces the f levels of Gd, so the transitions from or to them are unreliable.", "The remaining notes are on the crystal's structure and ground state.", "The gap in r²SCAN is typically 20 to 30% too narrow, by our tests.", "r²SCAN can choose the wrong magnetic order, or give one to a crystal that really has none."], "caution": "The crystal's structure or ground state is in some doubt; see the notes after the results.", "values": {"refractive_index_at_long_wavelengths": 1.63, "electronic_permittivity": 2.67, "refractive_index_at_589_nm": 1.65, "refractive_index_at_589_nm_by_polarisation": {"along a": 1.67, "along b": 1.63, "along c": 1.66}, "birefringence_at_long_wavelengths": 0.036, "birefringence_at_589_nm": 0.038, "abbe_number": 53, "onset_of_direct_absorption_at_1_per_μm_eV": 5.8, "onset_above_band_gap_eV": 0.28, "onset_of_direct_absorption_at_10_per_μm_eV": 6.73, "direct_absorption_at_589_nm_per_μm": 0, "efficiency_of_an_ideal_solar_cell_0.5_μm_thick_by_direct_absorption_percent": 0.0}, "structure": {"cell": {"a": 13.74, "b": 13.639, "c": 6.081}, "sites": [["K", "4c", 0.1292, 0.25, 0.078], ["K", "8d", 0.132, 0.0188, 0.4141], ["Gd", "4c", 0.4573, 0.25, 0.9166], ["Ge", "4c", 0.2449, 0.25, 0.5865], ["Ge", "8d", 0.0993, 0.5981, 0.9124], ["O", "4c", 0.1203, 0.25, 0.5727], ["O", "4c", 0.2954, 0.25, 0.8443], ["O", "8d", 0.0323, 0.6289, 0.1443], ["O", "8d", 0.0403, 0.6251, 0.6696], ["O", "8d", 0.1314, 0.0295, 0.917], ["O", "8d", 0.2189, 0.6472, 0.9226], ["H", "8d", 0.0715, 0.0688, 0.8851]], "relaxed_in": "r²SCAN", "starting_structure": "a measured one from the Crystallography Open Database"}, "ground_state": {"method": "r²SCAN", "program": "dft", "energy_above_hull_meV_per_atom": 0, "magnetic_order": "ferromagnetic", "kind_of_order_is_decided_in_this_method": false}, "notes_on_the_results": {"notes": ["Every transition is moved up by 1.25 eV, which makes the least direct gap 5.51 eV, as in HSE06. That is also its band gap.", "The transition across r²SCAN's least direct gap, at Γ, is weak: its Kane energy 2|p|²/m is 0.57 eV, as a mean over polarisations (1.7 along a, 0.00 along b and 0.00 along c). That is summed over the 2 transitions within about 0.03 eV of the lowest. The first transition at that point whose mean Kane energy is 1 eV or more lies 0.47 eV higher.", "Some polarisation reaches 1 per μm at 5.76 eV, and at 5.89 eV all of them do, a spread of 0.13 eV. By axis, it is first reached at 5.76 eV along a, 5.76 eV along b and 5.89 eV along c.", "Up to 13 eV, the mean ε₂, smoothed by 0.1 eV, has peaks of 2.6 at 8.7 eV and 2.5 at 9.9 eV.", "The onsets share the error of HSE06's gap. In our tests on crystals other than halides to which it gave 4 to 6 eV, HSE06 missed 14 measured band gaps by 0.4 eV on average, nearly always too narrow, and 28 edges of absorption by as much, either way.", "The remaining notes are on the crystal's structure and ground state.", "The magnetic order is undecided, since the lowest states are too close to rank with confidence."]}, "run_times": {"this_property": ["HSE06 single point (76 atoms, 4 k-points, spin-polarised): 80 s on 32 vCPUs (Intel Xeon).", "r²SCAN single point with independent-particle optics (76 atoms, 32 k-points, 597 bands, k·p interpolation between the k-points, spin-polarised): 8.7 min on 16 vCPUs (Intel Xeon).", "r²SCAN single point with independent-particle optics (76 atoms, 32 k-points, 1 k-point for the optics, 181 empty bands, spin-polarised): 5.9 min on 16 vCPUs (AMD EPYC).", "Together these used 4.6 vCPU-hours."]}}